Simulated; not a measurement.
{"formula": "LaSn3", "space_group": "Pm-3m", "property": "pair of antisites", "of": {"defect": "La and Sn on each other's sites", "charge": 0}, "method": {"name": "r²SCAN supercell, relaxed in a fixed cell", "program": "dft", "known_error": "It wasn't checked against measurement; in our tests larger cells changed it by up to 0.52 eV, and may change it by more where the two atoms aren't neighbours or leave their sites."}, "notes": ["The values leave out spin–orbit coupling.", "The remaining notes are on the crystal's structure and ground state.", "r²SCAN puts grey tin, the reference for Sn, about 0.1 eV per atom too far below white tin, the metal (against the real difference in Mehl et al., arXiv:2010.07168). So a metal's formation energy can be about 0.1 eV too high for each Sn atom, as our fit to measured intermetallics also finds, with a wide scatter. That changes its energy above the hull only where elemental Sn is a competing phase."], "caution": "Some of these results are doubtful; see the notes after them.", "structure": {"cell": {"a": 4.801}, "sites": [["La", "1a", 0, 0, 0], ["Sn", "3c", 0, 0.5, 0.5]], "relaxed_in": "r²SCAN", "starting_structure": "a measured one from the Crystallography Open Database"}, "values": {"energy_to_exchange_two_nearby_atoms_eV": null}, "ground_state": {"method": "r²SCAN", "program": "dft", "energy_above_hull_meV_per_atom": 3, "magnetic_order": "none"}, "notes_on_the_results": {"notes": ["Its energy isn't settled. One Sn lies 5.9 Å away, about as far as the supercell reaches, yet its bond to one Sn, which is 4.8 Å from the defect, goes from 3.39 to 3.71 Å. So the distortion may be that of the defect and its copies together, and a lone one's may differ. In a supercell of 48 atoms that repeats every 11.8 Å, the calculation gave 2.49 eV for the exchange of La–Sn (3.39 Å). A lone swap's energy in this crystal may be very different, so nothing here counts as a value. A learned potential (PET-OMat) gave DFT its first guess."]}, "run_times": {"this_property": ["The learned potential PET-OMat, relaxations of a supercell with an antisite pair (48 atoms, 1 defect position): 31 s on 16 vCPUs (AMD EPYC).", "r²SCAN relaxation in a fixed cell, 2 runs (48 atoms, 18 k-points): 64 s (4 steps) and 4.1 min (12 steps) on 16 vCPUs (AMD EPYC).", "r²SCAN single point, 2 runs (4 atoms): 7 s (216 k-points) and 19 s (1,500 k-points) on 4 vCPUs (AMD EPYC).", "r²SCAN single point (48 atoms, 5×5×5 k-mesh): 3.9 min on 16 vCPUs (AMD EPYC).", "Together these used 2.6 vCPU-hours.", "Its runs, timed or not, include those on the perfect crystal."]}}